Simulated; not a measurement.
{"formula": "C8H10O4", "space_group": "P-1", "property": "band gap", "method": {"name": "HSE06, without phonons or spin–orbit coupling, but for the values that name the coupling", "program": "dft", "known_error": ""}, "notes": ["Coordinates of k are in the reciprocal axes of the conventional cell."], "structure": {"cell": {"a": 5.466, "b": 5.636, "c": 6.57, "alpha": 93.48, "beta": 105.11, "gamma": 95.67}, "sites": [["C", "2i", 0.0652, 0.1536, 0.2718], ["C", "2i", 0.1709, 0.9282, 0.3213], ["C", "2i", 0.3112, 0.6861, 0.8926], ["C", "2i", 0.4053, 0.9039, 0.4444], ["H", "2i", 0.0446, 0.7669, 0.2515], ["H", "2i", 0.2271, 0.5793, 0.9958], ["H", "2i", 0.3021, 0.5782, 0.7466], ["H", "2i", 0.4531, 0.7231, 0.4623], ["H", "2i", 0.5068, 0.7572, 0.9736], ["O", "2i", 0.1724, 0.3566, 0.3223], ["O", "2i", 0.1796, 0.8928, 0.8446]], "relaxed_in": "r²SCAN+rVV10", "starting_structure": "a measured one from the Crystallography Open Database"}, "values": {"band_gap_eV": 3.41, "gap_type": "direct", "valence_top_at": "zone-boundary point k = (0.5, 0, −0.5)", "conduction_bottom_at": "zone-boundary point k = (0.5, 0, −0.5)", "least_direct_gap_eV": 3.41, "band_gap_with_spin_orbit_eV": 3.41}, "ground_state": {"method": "r²SCAN+rVV10", "program": "dft", "energy_above_hull_meV_per_atom": 245, "band_gap_eV": 2.64, "magnetic_order": "none"}, "notes_on_the_results": {"notes": ["The valence bands are as high at a point near k = (0.42, 0.05, −0.29), to within 0.01 eV.", "Spin–orbit coupling doesn't change the gap in r²SCAN on this structure, and so is taken not to change HSE06's.", "The remaining notes are on the crystal's structure and ground state.", "Its volume ends 9% smaller than in the measured structure from which it began. The calculation leaves out thermal and zero-point expansion."]}, "run_times": {"this_property": ["HSE06 single point with band energies (22 atoms, 48 k-points, bands at 5 k-points): 21 s on 16 vCPUs (Intel Xeon).", "r²SCAN single point (22 atoms, 48 k-points): 11 s on 4 vCPUs (Intel Xeon).", "r²SCAN single point (22 atoms, 200 k-points): 12 s on 16 vCPUs (Intel Xeon).", "r²SCAN single point with band energies, 2 runs (22 atoms, 48 k-points): 3 s (bands at 31 k-points) and 12 s (bands at 194 k-points) on 16 vCPUs.", "r²SCAN single point with band energies (22 atoms, 48 k-points, bands at 15 k-points): 17 s on 4 vCPUs (Intel Xeon).", "r²SCAN+SOC single point with band energies (22 atoms, 48 k-points, with a search for the band edges over many further k-points): 10 s on 16 vCPUs (Intel Xeon).", "Together these used 17 vCPU-minutes.", "Of these, the runs added for a study of the band edges with spin–orbit coupling (methods run: r²SCAN, r²SCAN+SOC) used 12 vCPU-minutes.", "A calculation may also rest on runs that weren't added for it."]}}